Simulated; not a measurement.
{"formula": "GaAl2P3", "space_group": "Cc", "property": "point defect", "of": {"defect": "P on Ga's site"}, "method": {"name": "DD-RSH-CAM supercell at one k-point, with the atoms held where r²SCAN left them after a search in PBEsol, and corrected for its size", "program": "VASP 6.6.1, with our DFT code for the band gap and the permittivities, and pydefect 0.10.1 for the correction", "known_error": "This sort of defect wasn't checked systematically, but donors' levels deeper than 0.1 eV were 0.4 eV from measured ones on average, and anion vacancies' 0.2 eV."}, "notes": ["Only the nearest neighbours are listed, so longer bonds may be left out.", "The remaining notes are on the crystal's structure and ground state.", "The gap in r²SCAN is typically 20 to 30% too narrow, by our tests."], "caution": "Some of these results are doubtful; see the notes after them.", "structure": {"cell": {"a": 6.702, "b": 11.606, "c": 6.701, "beta": 109.48}, "sites": [["Ga", "4a", 0, 0.083, 0], ["Al", "4a", 0.0002, 0.2499, 0.5001], ["Al", "4a", 0.4996, 0.0834, 0.5], ["P", "4a", 0.3749, 0.4168, 0.1252], ["P", "4a", 0.3752, 0.2503, 0.6251], ["P", "4a", 0.3749, 0.0834, 0.125]], "relaxed_in": "r²SCAN", "starting_structure": "a calculated one from the Alexandria database"}, "values": {"host_band_gap_eV": 2.44, "stable_charges": [2, 1, 0, -1], "transition_levels": [{"charges": "+2/+1", "above_valence_band_eV": 1.35, "below_conduction_band_eV": 1.09}, {"charges": "+1/0", "above_valence_band_eV": 1.49, "below_conduction_band_eV": 0.94}, {"charges": "0/-1", "above_valence_band_eV": 2.38, "below_conduction_band_eV": 0.05}]}, "ground_state": {"method": "r²SCAN", "program": "our DFT code", "energy_above_hull_meV_per_atom": 3, "magnetic_order": "none"}, "notes_on_the_results": {"notes": ["Charges from +2 to −2 were calculated, in a supercell of 48 atoms whose images lie 10.2 Å apart. There, at one mean-value k-point, away from Γ, VASP relaxed 20 defect structures with PBEsol, and then, with r²SCAN, the best at each charge that the defect held. A relaxation stops, often at its first step in the second functional, once it is predicted to gain under 4 meV more in the first or 8 meV in the second, and that gain is counted. One that runs out of steps may have up to 50 meV left. The size correction (after Kumagai and Oba) uses a static permittivity of 10.1.", "VASP then ran DD-RSH-CAM on five of the defect's structures and on the perfect cell, with the atoms held. Those are the states that were stable in r²SCAN or might become so, and the hybrid hasn't tested any other charge. The valence-band top is the perfect cell's highest level, moved by r²SCAN's step from its k-point to the true top, and the gap of 2.4 eV is DD-RSH-CAM's by our DFT code. DD-RSH-CAM's share of exact exchange falls from 100% at short range to 13% at long range, which is the inverse of the crystal's electronic permittivity, and is half way between at 0.4 Å.", "As the Fermi level rises through the gap, the defect's charge goes from +2 to +1, then 0, then −1. (+2/+1) lies 1.35 eV above the valence-band top and 1.09 eV below the conduction-band bottom. (+1/0) lies 1.49 eV above the valence-band top and 0.94 eV below the conduction-band bottom. (0/−1) lies 2.38 eV above the valence-band top and 0.05 eV below the conduction-band bottom.", "Counting from the valence-band top, the study from r²SCAN's energies, in HSE06's gap of 2.3 eV, has (+2/+1) at 1.18 eV; (+1/0) at 1.44 eV; (0/−1) at 2.22 eV. That puts (+2/+1) 1.11 eV, (+1/0) 0.85 eV and (0/−1) 0.07 eV below HSE06's conduction-band bottom.", "At a charge of +2, it has 4 P at 2.25 Å, where Ga had 4 P at 2.37 Å. At a charge of +1, with one unpaired electron and 55% of the atoms' spin on two P, it has 4 P at 2.30 to 2.42 Å, where Ga had 4 P at 2.37 Å. At a charge of 0, it has 3 P at 2.23 Å, where Ga had 4 P at 2.37 Å (of which 1 P is now 3.48 Å away), and lies 1.2 Å off the site. At a charge of −1, with one unpaired electron and 41% of the atoms' spin on one P, it has 3 P at 2.29 to 2.33 Å, where Ga had 4 P at 2.37 Å (of which 1 P is now 3.27 Å away), and lies 1.0 Å off the site.", "The charge +1 is stable by only 0.07 eV, which is within this method's error, so it may not be stable at all. The level (0/−1) lies so near the conduction-band bottom that the charge −1 may not be stable."]}, "run_times": {"this_property": ["Our DFT code, r²SCAN DFPT permittivity and Born charges with their ground state (12 atoms, 4×4×4 k-mesh, 6×6×6 k-mesh for the density and further k-points of its own for the field's response): 3.5 min on 4 vCPUs (Intel Xeon 6975P-C).", "Our DFT code, RPA@r²SCAN dielectric matrix at one q-point with its ground state (12 atoms, 3 k-points, 1,025 empty bands, 150 eV screening cutoff): 34 s on 16 vCPUs (AMD EPYC).", "Our DFT code, DD-RSH-CAM single point (12 atoms, 36 k-points): 63 s on 16 vCPUs (AMD EPYC).", "Our DFT code, DD-RSH-CAM's screened stand-in single point with band energies (12 atoms, 36 k-points, bands at 2 k-points): 1.9 min on 16 vCPUs (AMD EPYC).", "Our DFT code, r²SCAN single point (12 atoms, 36 k-points): 8 s on 4 vCPUs (AMD EPYC).", "Our DFT code, HSE06 single point with band energies (12 atoms, 36 k-points, bands at 2 k-points): 63 s on 16 vCPUs (AMD EPYC).", "Our DFT code, r²SCAN single point with band energies (12 atoms, 84 k-points, bands at 4 k-points): 11 s on 4 vCPUs (AMD EPYC).", "Our DFT code, r²SCAN DFPT Γ-point phonons, permittivity and Born charges with their ground state (12 atoms, 4×4×4 k-mesh, 6×6×6 k-mesh for the density and further k-points of its own for the field's response): 83 s on 16 vCPUs (AMD EPYC).", "pydefect, finite-size charge corrections, 23 runs: 1 to 3 s each on 4 vCPUs, summing to 48 s.", "Its runs, timed or not, include those on the perfect crystal, and the semilocal search for the defect's structures."]}}